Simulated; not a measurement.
{"title": "Selective deposition: binding and first reactions of Hf(NO₃)₄ [tetrakis(nitrato)hafnium] on amorphous TiO₂ with 4.1 OH per nm²", "notation": "A star marks what is bound to the surface. NO₃ is nitrato.", "series": [{"series": "Selective deposition: Hf(NO₃)₄ [tetrakis(nitrato)hafnium] on each surface", "what_changes": "the surface"}, {"series": "Selective deposition: each precursor on amorphous TiO₂ with 4.1 OH per nm²", "what_changes": "the precursor"}], "method": {"slab": "The slab is a free film of fixed area, which a learned potential quenched from the melt and r²SCAN+rVV10 relaxed. Its lower part is held, and its back is bare. r²SCAN+rVV10 chose the places of three split water molecules on top, and found none of the potential's annealed forms lower. For this record DFT relaxed all but the 47 held atoms of the slab's 117 (Ti₃₆H₆O₇₅), in a periodic cell of 13.00 by 13.00 Å at 120° (1.46 nm²) that is 32.5 Å high.", "dft": "Plane-wave PAW DFT, with a cutoff of 540 eV (around which the plane waves fade out), the Γ point alone, Gaussian smearing of 0.01 eV and a dipole correction. Each gas is one molecule in a box, at the same cutoff. Structures were converged on r²SCAN+rVV10's own forces, to 0.03 eV/Å unless a doubt says otherwise, by our optimiser, in which a learned potential only chooses the next point. Each energy is then a single point with a search for lower electronic states, magnetic ones included. The values in HSE06-D3(BJ), optB88-vdW, rev-vdW-DF2 and ωB97M-V are such single points on r²SCAN+rVV10's structures, and not those methods' own minima or saddles.", "search_for_poses": "Poses of the whole molecule were proposed by the learned potential PET-MAD-S 1.6.0 and another learned potential, from 240 starts and by brief heating. DFT relaxed 6 of the lowest. The bound state is the lowest that stayed whole, of those and of the reactions' own starts, and a lower one may exist.", "search_for_reactions": "The sorts of reaction were chosen by rule, from the molecule's groups and the face's sites. Each was searched with the potential PET-MAD (PET-MAD-S 1.6, learned from r²SCAN without spin), with D3(BJ) added, from many docked starts at a few sites of each kind and from the lowest poses, by climbing from half-made bonds and by driving them. A second search with a learned potential proposed further paths. DFT followed the likeliest paths of the likeliest sorts, going by their tops and by how firmly their products are held. A product is its own path's, and a lower one may lie at another site. A saddle has a negative curvature in DFT, and was followed down on both sides. No barrier was searched for between the gas, the bound state and a path's own start. A lower path, or another reaction altogether, may exist.", "warnings": "The optimiser's points go through the program's interface for dynamics, which can warn of a trajectory's energy whenever the search jumps to an unrelated structure. A real change of electronic state at a given structure shows against its single point, and is then listed as a doubt.", "states": "All of these are r²SCAN+rVV10's, unless a key names another method. An atom's number is its place in the cell, and a bonded neighbour is any atom within about 1.3 times the sum of the covalent radii, which at a saddle can be a mere contact. Energies count from the surface before the step, with any arriving gas far away. An imaginary wavenumber is from DFT's curvature along a direction that the optimiser's model gave, so its size is a lower limit. A slab's gap and edges are those of the whole thin slab at its k-points, surface states and underside included, so they aren't the material's own. Where a molecule has no bound empty level, its LUMO is a state of its box. The dipole is the whole cell's, and is positive where its positive end is on top. Lists of vibrations hold the other atoms still, and so can give a smaller imaginary one. Positions are those of the molecule and the atoms that hold it, with the vacuum along +z."}, "known_errors": ["This method's transition states missed our check against measurements: r²SCAN+rVV10 put 18 of 19, mostly of small molecules on silicon and metals, lower against the gas than experiments do, and was off by 0.38 eV on average (76% of their mean size, or 3.7 decades in a rate at 250 °C), and rev-vdW-DF2 by 0.30 eV (59%). A second check judged r²SCAN+rVV10's mean errors by pass marks that we fixed beforehand. Its measurements are mostly of small molecules, and its desorptions mostly of weakly bound ones, near 200 K. The 55 free-energy barriers to desorption from metals were 22% off, mostly too high, which passes, but is no better than guessing one value for all (rev-vdW-DF2 was 30% off, mostly too low, and misses). Without Au and Ag r²SCAN+rVV10's error is 32%, which would miss. The 31 on bare oxides and graphite were 18% off, which passes (rev-vdW-DF2 was 29% off, and misses). The 20 prefactors of desorption were 1.5 decades off, mostly too high, which only just passes, but is no better than guessing one value for all. The 16 free-energy barriers to a first reaction on metals were 26% off, mostly too low, which misses (rev-vdW-DF2 was 26% off, mostly too low, and misses). The 14 free-energy barriers to a layer's decomposition on metals were 51% off, mostly too high, which misses, and is no better than guessing one value for all (rev-vdW-DF2 was 50% off, and misses). The worst was four times too high, in a perfect layer that left its fragments no free site, and 3 more layers gave no value. The 10 chances that a precursor reacts at a collision were 4.2 decades off, too high in 8, which misses, and is no better than guessing one value for all (rev-vdW-DF2 was 4.0 decades off, too high in 8, and misses). About half of those references are our estimates from the dose that saturates a face, whereas the calculation is for its best site. The 12 chances that H₂ or CH₄ reacts at a collision with a metal were 1.6 decades off, too high in 12, which passes (rev-vdW-DF2 was 1.0 decades off, too high in 10, and passes). The 43 full layers' densities were 27% off, which misses. On metals the outcome was right for 42 of 43 molecules that react on heating, and 18 of 27 that leave whole, which misses. Another 5 of its slowest cases hadn't ended. No rate was checked for a precursor of Mo, Ru or Hf, on a native oxide, or for any precursor on a layer.", "In r²SCAN+rVV10, 39 bound states moved by 0.02 eV on average (1% of the binding), and by 0.2 eV at most. The tops of 34 fastest reactions moved by 0.11 eV (11% of the barrier): four were lower by 0.1 to 0.5 eV, and three were higher, the worst by 0.8 and 1.2 eV. Once a slower reaction's top fell by 0.5 eV, which made it the fastest. Both searches share their potentials and their rules for sites, so they can miss the same path.", "Outside the rates, energies are electronic ones, extrapolated to no smearing, with no zero-point, thermal or entropy terms and no spin–orbit coupling. They hold for this slab and coverage, and the slab's size wasn't varied for this case.", "The face is one ideal slab, without steps, defects or impurities other than any that its description names, and it carries one such molecule in each cell.", "These are calculated steps on ideal slabs, and no forecast of whether or where a film grows, even where the methods agree. A rule that we built on such steps called 22 of 50 published cases of selective deposition rightly (44%), where always saying “no selectivity” gets 25."], "binding": {"value": {"quantity": "adsorption energy, which is negative where it binds. With its sign turned it's the barrier to desorption, if none lies in the way of adsorption", "eV": {"r²SCAN+rVV10": -1.83, "HSE06-D3(BJ)": -1.73, "optB88-vdW": -1.72, "rev-vdW-DF2": -1.43, "ωB97M-V": -1.85}, "agreement": "The slab's 5 methods with dispersion agree on the sign, and span 0.42 eV, or 23% of r²SCAN+rVV10's value."}, "relaxed_poses_above_the_lowest_in_r²SCAN+rVV10_eV": "0.00, 0.03, 0.04, 0.05, 0.45, 0.51. These are the relaxations' own energies, before any search for a lower magnetic state.", "held_by": "1 bond between its Hf and the face's O and 2 bonds between its O and the face's Ti", "shortest_distances_Å": {"its Hf to the face's O": 2.1, "its O to the face's Ti": 2.3}, "its_most_stretched_bond": "Hf–O, by 10%", "states": {"the surface alone": {"bonded_neighbours_Å": {"Ti100": "O11 1.80, O115 1.81, O89 1.87, O71 1.91, O50 2.20", "O115": "H116 0.96, Ti100 1.81"}, "bader_charges_e": {"Ti100": 2.33, "O115": -1.13}, "gap_eV": {"r²SCAN+rVV10": 3.22, "HSE06-D3(BJ)": 4.4}, "band_edges_from_the_vacuum_eV": {"r²SCAN+rVV10": {"highest_filled": -7.81, "lowest_empty": -4.6}, "HSE06-D3(BJ)": {"highest_filled": -8.55, "lowest_empty": -4.15}}, "dipole_e_Å": 0.3}, "the free molecule": {"bonded_neighbours_Å": {"Hf118": "8 O at 2.18 to 2.18, N124 2.62, N132 2.62, N120 2.62, N128 2.62", "O130": "N128 1.29, Hf118 2.18"}, "bader_charges_e": {"Hf118": 2.7, "O130": -0.6}, "homo_lumo_gap_eV": {"r²SCAN+rVV10": 4.41, "HSE06-D3(BJ)": 5.88}}, "the bound molecule": {"bonded_neighbours_Å": {"Ti100": "O11 1.78, O89 1.85, O71 1.90, O115 2.00, O50 2.09, O130 2.30", "O115": "H116 0.96, Ti100 2.00, Hf118 2.10", "Hf118": "9 O at 2.10 to 2.39, N120 2.65, N132 2.68, N124 2.69, N128 2.78", "O130": "N128 1.32, Ti100 2.30, Hf118 2.39"}, "bader_charges_e": {"Ti100": 2.35, "O115": -1.24, "Hf118": 2.71, "O130": -0.69, "sum over the atoms from the gas": -0.09}, "gap_eV": {"r²SCAN+rVV10": 3.17, "HSE06-D3(BJ)": 4.35}, "dipole_e_Å": -0.24}}, "vibrations": {"method": "r²SCAN+rVV10, harmonic, with imaginary wavenumbers written as negative", "moving_atoms": "HHfN4O13", "zero_point_energy_less_the_reactants_eV": 0.08, "wavenumbers_per_cm": [3815, 1696, 1674, 1669, 1655, 1270, 1247, 1226, 1215, 1040, 1023, 1007, 1001, 874, 808, 806, 804, 801, 792, 784, 778, 762, 711, 705, 703, 700, 514, 464, 386, 333, 314, 304, 296, 284, 282, 272, 260, 247, 244, 219, 212, 197, 184, 162, 153, 140, 124, 116, 86, 82, 73, 65, 63, 55, 41, 32, 15]}, "positions_Å": "O11 -1.19 9.05 13.88; Ti28 2.65 10.09 15.74; O50 0.53 6.88 13.89; O71 -1.66 6.83 15.51; O89 1.28 9.02 15.28; Ti100 -0.38 8.21 15.22; O115 -1.27 9.35 16.59; H116 -1.88 10.04 16.30; Hf118 -0.49 9.42 18.55; O119 -1.27 9.07 20.61; N120 -2.45 9.48 20.33; O121 -3.35 9.51 21.09; O122 -2.55 9.87 19.09; O123 1.61 9.86 17.86; N124 2.16 9.27 18.91; O125 3.33 9.27 19.12; O126 1.28 8.72 19.65; O127 -1.26 7.30 18.73; N128 -0.47 6.71 17.93; O129 -0.42 5.54 17.77; O130 0.32 7.55 17.31; O131 0.06 11.21 19.75; N132 -0.24 12.07 18.84; O133 -0.10 13.25 18.96; O134 -0.70 11.51 17.78"}, "reactions": [{"sort": "exchange of its NO₃ with the face's O–H", "equation": "O–H* + Hf(NO₃)₄ → O–Hf(NO₃)₃* + HNO₃", "reacting_bonds": {"where_the_path's_search_began": "at an OH bonded to one Ti, with that group's own hydrogen", "bonds_to_form": ["H110–O123", "Hf118–O109"], "bonds_to_break": ["O109–H110"], "bonds_free_to_break_or_stay": ["Hf118–O123", "Hf118–O126"]}, "outcome": "Two saddles were found on the path.", "values": [{"quantity": "barrier, from the bound molecule to the highest saddle", "eV": {"r²SCAN+rVV10": 0.81, "HSE06-D3(BJ)": 0.74, "optB88-vdW": 0.73, "rev-vdW-DF2": 0.71, "ωB97M-V": 0.84}, "agreement": "The slab's 5 methods with dispersion span 0.13 eV, or 16% of r²SCAN+rVV10's value."}, {"quantity": "energy of the highest saddle, from the reactants apart", "eV": {"r²SCAN+rVV10": -1.02, "HSE06-D3(BJ)": -0.99, "optB88-vdW": -0.99, "rev-vdW-DF2": -0.73, "ωB97M-V": -1.01}, "agreement": "The slab's 5 methods with dispersion agree on the sign, and span 0.29 eV, or 28% of r²SCAN+rVV10's value."}, {"quantity": "reaction energy with all the products on the surface, from the reactants apart", "eV": {"r²SCAN+rVV10": -1.1, "HSE06-D3(BJ)": -1.06, "optB88-vdW": -1.06, "rev-vdW-DF2": -0.81, "ωB97M-V": -1.04}, "agreement": "The slab's 5 methods with dispersion agree on the sign, and span 0.29 eV, or 26% of r²SCAN+rVV10's value."}, {"quantity": "reaction energy with the by-product in the gas, from the reactants apart", "eV": {"r²SCAN+rVV10": -0.16, "HSE06-D3(BJ)": -0.27, "optB88-vdW": -0.24, "rev-vdW-DF2": -0.09, "ωB97M-V": -0.14}, "agreement": "The slab's 5 methods with dispersion agree on the sign, and span 0.18 eV, or 113% of r²SCAN+rVV10's value."}, {"quantity": "desorption energy of the by-product, which includes the surface's relaxation afterwards, with no barrier searched for", "eV": {"r²SCAN+rVV10": 0.94, "HSE06-D3(BJ)": 0.78, "optB88-vdW": 0.82, "rev-vdW-DF2": 0.72, "ωB97M-V": 0.9}, "agreement": "The slab's 5 methods with dispersion agree on the sign, and span 0.22 eV, or 23% of r²SCAN+rVV10's value."}], "states": [{"state": "the path's start", "is": "a minimum", "energy_eV": -1.52, "lengths_Å": {"H110–O123": 3.01, "Hf118–O109": 2.18, "O109–H110": 0.99, "Hf118–O123": 2.21, "Hf118–O126": 2.22}, "bonded_neighbours_Å": {"O109": "H110 0.99, Ti67 1.91, Hf118 2.18", "H110": "O109 0.99", "Hf118": "9 O at 2.18 to 2.32, N124 2.66, N120 2.66, N132 2.67, N128 2.70", "O123": "N124 1.29, Hf118 2.21", "O126": "N124 1.29, Hf118 2.22"}, "bader_charges_e": {"O109": -1.26, "H110": 0.64, "Hf118": 2.71, "O123": -0.61, "O126": -0.6, "sum over the atoms from the gas": -0.1}, "gap_eV": {"r²SCAN+rVV10": 3.18, "HSE06-D3(BJ)": 4.38}, "dipole_e_Å": -0.27, "other_bonds_since_the_reactants": "Ti100–O129 formed"}, {"state": "saddle 1", "is": "a saddle", "energy_eV": -1.02, "lengths_Å": {"H110–O123": 1.78, "Hf118–O109": 2.14, "O109–H110": 0.99, "Hf118–O123": 2.93, "Hf118–O126": 2.1}, "angles_deg": {"O109–H110–O123": 139, "Hf118–O123–H110": 59, "H110–O109–Hf118": 101, "O123–Hf118–O109": 59, "O126–Hf118–O109": 85}, "imaginary_wavenumber_per_cm": 88, "bonded_neighbours_Å": {"O109": "H110 0.99, Ti67 1.92, Hf118 2.14", "H110": "O109 0.99", "Hf118": "8 O at 2.10 to 2.33, N132 2.63, N120 2.66, N128 2.69", "O123": "N124 1.25", "O126": "N124 1.33, Hf118 2.10"}, "bader_charges_e": {"O109": -1.27, "H110": 0.64, "Hf118": 2.72, "O123": -0.56, "O126": -0.69}, "gap_eV": {"r²SCAN+rVV10": 2.91, "HSE06-D3(BJ)": 4.39}, "dipole_e_Å": -0.09, "other_bonds_since_the_reactants": "Ti100–O129 formed"}, {"state": "intermediate 1", "is": "a minimum", "energy_eV": -1.14, "lengths_Å": {"H110–O123": 1.49, "Hf118–O109": 2.1, "O109–H110": 1.03, "Hf118–O123": 3.39, "Hf118–O126": 2.1}, "other_bonds_since_the_reactants": "Ti100–O129 formed, and Hf118–N124 parted"}, {"state": "saddle 2", "is": "a saddle", "energy_eV": -1.09, "lengths_Å": {"H110–O123": 1.16, "Hf118–O109": 2.04, "O109–H110": 1.26, "Hf118–O123": 3.39, "Hf118–O126": 2.18}, "angles_deg": {"O109–H110–O123": 171, "Hf118–O123–H110": 41, "H110–O109–Hf118": 103, "O123–Hf118–O109": 44, "O126–Hf118–O109": 79}, "imaginary_wavenumber_per_cm": 212, "bonded_neighbours_Å": {"O109": "H110 1.26, Ti67 1.87, Hf118 2.04", "H110": "O123 1.16, O109 1.26", "Hf118": "8 O at 2.04 to 2.25, N132 2.63, N128 2.66, N120 2.66", "O123": "H110 1.16, N124 1.29", "O126": "N124 1.29, Hf118 2.18"}, "bader_charges_e": {"O109": -1.25, "H110": 0.65, "Hf118": 2.72, "O123": -0.59, "O126": -0.64}, "gap_eV": {"r²SCAN+rVV10": 3.19, "HSE06-D3(BJ)": 4.39}, "dipole_e_Å": 0.09, "other_bonds_since_the_reactants": "Ti100–O129 formed, and Hf118–N124 parted"}, {"state": "the path's end", "is": "a minimum", "energy_eV": -1.1, "lengths_Å": {"H110–O123": 1.08, "Hf118–O109": 2.01, "O109–H110": 1.39, "Hf118–O123": 3.42, "Hf118–O126": 2.22}, "bonded_neighbours_Å": {"O109": "Ti67 1.85, Hf118 2.01", "H110": "O123 1.08", "Hf118": "8 O at 2.01 to 2.25, N132 2.63, N128 2.66, N120 2.66", "O123": "H110 1.08, N124 1.31", "O126": "N124 1.27, Hf118 2.22"}, "bader_charges_e": {"O109": -1.25, "H110": 0.65, "Hf118": 2.72, "O123": -0.62, "O126": -0.62}, "gap_eV": {"r²SCAN+rVV10": 3.19, "HSE06-D3(BJ)": 4.39}, "dipole_e_Å": 0.13, "other_bonds_since_the_reactants": "Ti100–O129 formed, and Hf118–N124 parted"}, {"state": "the surface after the step", "is": "a minimum", "lengths_Å": {"Hf118–O109": 1.89}, "bonded_neighbours_Å": {"O109": "Ti67 1.84, Hf118 1.89", "Hf118": "O109 1.89, O119 2.15, O134 2.16, O131 2.19, O130 2.19, O127 2.25, O122 2.27, N132 2.62, N120 2.64, N128 2.64"}, "bader_charges_e": {"O109": -1.19, "Hf118": 2.68}, "gap_eV": {"r²SCAN+rVV10": 3.2, "HSE06-D3(BJ)": 4.4}, "band_edges_from_the_vacuum_eV": {"r²SCAN+rVV10": {"highest_filled": -7.75, "lowest_empty": -4.54}, "HSE06-D3(BJ)": {"highest_filled": -8.48, "lowest_empty": -4.08}}, "dipole_e_Å": 0.33, "other_bonds_since_the_reactants": "Ti100–O129 formed"}, {"state": "the leaving gas", "is": "a molecule of NHO₃", "lengths_Å": {"H110–O123": 0.97}, "bonded_neighbours_Å": {"H110": "O123 0.97", "O123": "H110 0.97, N124 1.42", "O126": "N124 1.21"}, "bader_charges_e": {"H110": 0.6, "O123": -0.68, "O126": -0.45}, "homo_lumo_gap_eV": {"r²SCAN+rVV10": 5.13, "HSE06-D3(BJ)": 6.71}}], "vibrations_at_its_top": {"method": "r²SCAN+rVV10, harmonic, with imaginary wavenumbers written as negative", "moving_atoms": "HHfN4O13", "zero_point_energy_less_the_reactants_eV": 0.04, "wavenumbers_per_cm": [3371, 1693, 1666, 1633, 1546, 1335, 1267, 1240, 1216, 1071, 1036, 1025, 1018, 995, 808, 807, 801, 799, 797, 786, 786, 752, 724, 721, 706, 703, 631, 539, 399, 327, 318, 314, 303, 290, 275, 248, 236, 229, 212, 187, 179, 172, 160, 139, 134, 118, 110, 94, 74, 65, 56, 47, 44, 28, 20, 13, -89]}, "positions_Å": {"saddle 1": "Ti67 5.02 7.54 16.09; Ti100 -0.26 8.21 15.42; O109 4.84 6.43 17.66; H110 5.64 5.88 17.82; Hf118 3.46 5.58 19.06; O119 2.25 3.92 19.97; N120 1.34 4.70 20.40; O121 0.39 4.36 21.02; O122 1.57 5.94 20.07; O123 6.28 4.76 19.04; N124 5.71 3.67 18.78; O125 6.24 2.60 18.72; O126 4.40 3.75 18.58; O127 2.10 4.99 17.41; N128 1.67 6.17 17.16; O129 0.76 6.34 16.37; O130 2.24 7.10 17.79; O131 4.23 5.44 21.10; N132 4.41 6.72 21.23; O133 4.84 7.24 22.20; O134 4.07 7.37 20.16", "the surface after the step": "Ti67 5.09 7.56 16.12; Ti100 -0.29 8.22 15.41; O109 4.94 6.67 17.73; Hf118 3.63 6.07 18.95; O119 4.13 3.99 19.20; N120 3.07 3.66 19.89; O121 2.87 2.56 20.28; O122 2.28 4.66 20.10; O127 2.43 5.18 17.26; N128 1.65 6.18 17.21; O129 0.76 6.27 16.40; O130 1.88 7.08 18.10; O131 4.78 6.24 20.81; N132 4.20 7.34 21.17; O133 4.46 7.93 22.16; O134 3.30 7.72 20.31"}}, {"sort": "scission of its Hf–NO₃ bond", "equation": "Hf(NO₃)₄ → Hf(NO₃)₃* + NO₃*", "reacting_bonds": {"where_the_path's_search_began": "with the molecule's Hf brought to an OH bonded to one Ti, and its O to a Ti atom bonded to five O, across the bond between those", "bonds_to_form": ["Hf118–O115", "O127–Ti100"], "bonds_to_break": ["Hf118–O127", "Hf118–O130"], "bonds_free_to_break_or_stay": ["O115–Ti100"]}, "outcome": "Three saddles were found on the path. Another proposed path has a saddle 0.57 eV lower in r²SCAN+rVV10, but was passed over, as its product was poorer or its other stages higher or not found. The product has a lower form, which a learned potential found and DFT relaxed, and the way to it wasn't calculated. The reaction energy is that form's.", "doubts": ["Some of these results are doubtful; see the notes after them."], "values": [{"quantity": "barrier, from the bound molecule to the highest saddle", "eV": {"r²SCAN+rVV10": 0.74, "HSE06-D3(BJ)": 0.83, "optB88-vdW": 0.67, "rev-vdW-DF2": 0.73, "ωB97M-V": 0.82}, "agreement": "The slab's 5 methods with dispersion span 0.16 eV, or 22% of r²SCAN+rVV10's value."}, {"quantity": "energy of the highest saddle, from the reactants apart", "eV": {"r²SCAN+rVV10": -1.08, "HSE06-D3(BJ)": -0.9, "optB88-vdW": -1.05, "rev-vdW-DF2": -0.7, "ωB97M-V": -1.03}, "agreement": "The slab's 5 methods with dispersion agree on the sign, and span 0.38 eV, or 35% of r²SCAN+rVV10's value."}, {"quantity": "reaction energy with all the products on the surface, from the reactants apart", "eV": {"r²SCAN+rVV10": -1.74, "HSE06-D3(BJ)": -1.63, "optB88-vdW": -1.68, "rev-vdW-DF2": -1.33, "ωB97M-V": -1.68}, "agreement": "The slab's 5 methods with dispersion agree on the sign, and span 0.41 eV, or 24% of r²SCAN+rVV10's value."}], "states": [{"state": "saddle 3", "is": "a saddle", "energy_eV": -1.08, "lengths_Å": {"Hf118–O115": 2.14, "O127–Ti100": 2.35, "Hf118–O127": 2.27, "Hf118–O130": 3.95, "O115–Ti100": 2.02}, "angles_deg": {"O127–Hf118–O115": 64, "O130–Hf118–O115": 86, "Ti100–O115–Hf118": 124, "Hf118–O127–Ti100": 105, "O115–Ti100–O127": 65}, "imaginary_wavenumber_per_cm": 83, "bonded_neighbours_Å": {"Ti100": "O11 1.84, O89 1.87, O71 1.92, O115 2.02, O50 2.17, O129 2.27, O127 2.35", "O115": "H116 0.96, Ti100 2.02, Hf118 2.14", "Hf118": "9 O at 2.14 to 2.34, N132 2.63, N120 2.69, N124 2.71", "O127": "N128 1.34, Hf118 2.27, Ti100 2.35", "O130": "N128 1.18"}, "bader_charges_e": {"Ti100": 2.36, "O115": -1.23, "Hf118": 2.73, "O127": -0.76, "O130": -0.36, "sum over the atoms from the gas": -0.09}, "gap_eV": {"r²SCAN+rVV10": 3.17, "HSE06-D3(BJ)": 4.35}, "dipole_e_Å": -0.21, "other_bonds_since_the_reactants": "Ti100–O129 and O102–Hf118 formed, and Hf118–N128 parted"}, {"state": "the settled product", "bonded_neighbours_Å": {"Ti100": "O89 1.86, O71 1.91, O11 1.95, O115 2.10, O50 2.11, O127 2.13, O129 2.15, N128 2.58", "O115": "H116 0.97, Hf118 2.04, Ti100 2.10", "Hf118": "8 O at 2.04 to 2.27, N124 2.63, N132 2.66, N120 2.69", "O127": "N128 1.28, Ti100 2.13", "O130": "N128 1.19"}, "bader_charges_e": {"Ti100": 2.37, "O115": -1.23, "Hf118": 2.72, "O127": -0.57, "O130": -0.4}, "gap_eV": {"r²SCAN+rVV10": 3.13, "HSE06-D3(BJ)": 4.35}, "dipole_e_Å": -0.08}], "notes_on_the_results": {"doubts": ["Another proposed path, which might be lower, came to nothing in DFT. It reacted in another way first."]}}], "rates": {"about": "Rates are by transition-state theory, from each named method's energies on r²SCAN+rVV10's structures, with a value for each temperature. The spread is the range of the methods' logarithms. rev-vdW-DF2 and optB88-vdW are close kin, so their agreement shows little. Gases are ideal, with their translation, rigid rotation, symmetry number and spin. Calculated vibrations are r²SCAN+rVV10's harmonic ones, of the whole molecule and of the surface's light atoms that it engages. A small imaginary one counts as real, and any under 50 cm⁻¹ is raised to that. Every site is taken to cover 0.2 nm², to match the calculated one, to ignore its neighbours and to trap each molecule that strikes it while it's empty. Desorption follows from that by detailed balance. “At once” marks a constant over kT/h, about 10¹³ s⁻¹, where this theory fails and no spread is given. A reaction's rate is how fast an unreacted site is converted for good, if that were its only reaction. A product can fall back until its by-product leaves, or until a further step uses it up, which is assumed to take a second. Only the time that a site spends unreacted is counted, so a rate can exceed that step's. The rate includes the wait for a molecule, so it can't exceed the collisions, and methods that all reach that limit may still differ on the barrier. Tunnelling, other conformers and a weakly bound molecule's free gliding are left out, so the spread isn't the whole error. These are single steps on an ideal face, and not rates of growth.", "celsius": [150, 250, 350, 450], "gas_pressure_Pa": 10, "log10_collisions_with_a_site_per_second": [4.1, 4.0, 4.0, 4.0], "the_whole_molecule": {"vibrations": "calculated", "entropy_of_adsorption_J_per_mol_K_at_250_C_and_1_bar": -234, "desorption": {"log10_prefactor_per_second_at_250_C": 20.0, "arrhenius_activation_energy_eV_at_250_C": {"r²SCAN+rVV10": 1.7, "rev-vdW-DF2": 1.3, "optB88-vdW": 1.59, "HSE06-D3(BJ)": 1.6, "ωB97M-V": 1.72}, "log10_rate_constant_per_second": {"r²SCAN+rVV10": [-0.2, 3.7, 6.3, 8.2], "rev-vdW-DF2": [4.5, 7.5, 9.5, 10.9], "optB88-vdW": [1.0, 4.7, 7.1, 8.9], "HSE06-D3(BJ)": [1.0, 4.6, 7.1, 8.8], "ωB97M-V": [-0.5, 3.4, 6.1, 8.0], "spread": [5.0, 4.1, 3.4, 2.9]}}, "log10_share_of_sites_taken_if_it_did_not_react": {"r²SCAN+rVV10": [0.0, -0.2, -2.3, -4.2], "rev-vdW-DF2": [-0.5, -3.4, -5.5, -6.9], "optB88-vdW": [0.0, -0.7, -3.1, -4.9], "HSE06-D3(BJ)": [0.0, -0.7, -3.1, -4.9], "ωB97M-V": [0.0, -0.1, -2.1, -4.0], "spread": [0.5, 3.3, 3.4, 2.9]}}, "reactions": [{"equation": "O–H* + Hf(NO₃)₄ → O–Hf(NO₃)₃* + HNO₃", "vibrations": "calculated", "over_its_transition_state_from_the_bound_molecule": {"log10_prefactor_per_second_at_250_C": 13.5, "arrhenius_activation_energy_eV_at_250_C": {"r²SCAN+rVV10": 0.79, "rev-vdW-DF2": 0.69, "optB88-vdW": 0.71, "HSE06-D3(BJ)": 0.72, "ωB97M-V": 0.82}, "log10_rate_constant_per_second": {"r²SCAN+rVV10": [4.1, 5.9, 7.1, 8.0], "rev-vdW-DF2": [5.3, 6.8, 7.9, 8.7], "optB88-vdW": [5.0, 6.6, 7.7, 8.5], "HSE06-D3(BJ)": [4.9, 6.5, 7.7, 8.5], "ωB97M-V": [3.7, 5.6, 6.8, 7.7], "spread": [1.6, 1.2, 1.1, 1.0]}}, "log10_reverse_rate_constant_per_second": {"r²SCAN+rVV10": [11.4, 11.6, 11.8, 12.0], "rev-vdW-DF2": [11.3, 11.6, 11.8, 11.9], "optB88-vdW": [11.5, 11.8, 11.9, 12.0], "HSE06-D3(BJ)": [11.6, 11.8, 12.0, 12.1], "ωB97M-V": [12.0, 12.2, 12.3, 12.3], "spread": [0.7, 0.6, 0.5, 0.4]}, "desorption_of_its_by_product": {"log10_prefactor_per_second_at_250_C": 18.2, "arrhenius_activation_energy_eV_at_250_C": {"r²SCAN+rVV10": 0.9, "rev-vdW-DF2": 0.68, "optB88-vdW": 0.77, "HSE06-D3(BJ)": 0.74, "ωB97M-V": 0.86}, "log10_rate_constant_per_second": {"r²SCAN+rVV10": [7.5, 9.6, 10.9, 11.9], "rev-vdW-DF2": [10.1, 11.7, 12.7, "at once"], "optB88-vdW": [9.0, 10.7, 11.9, 12.8], "HSE06-D3(BJ)": [9.4, 11.1, 12.2, 13.0], "ωB97M-V": [8.0, 9.9, 11.2, 12.2], "spread": [2.6, 2.1, 1.8, null]}}, "log10_chance_that_a_colliding_molecule_reacts_before_it_leaves": {"r²SCAN+rVV10": [-0.2, -0.3, -0.4, -0.6], "rev-vdW-DF2": [-0.6, -1.0, -1.6, -2.2], "optB88-vdW": [0.0, -0.1, -0.2, -0.6], "HSE06-D3(BJ)": [0.0, 0.0, -0.2, -0.6], "ωB97M-V": [-0.2, -0.4, -0.5, -0.7], "spread": [0.6, 1.0, 1.4, 1.6]}, "log10_rate_per_site_per_second_if_it_were_the_only_reaction": {"r²SCAN+rVV10": [0.2, 3.5, 3.6, 3.3], "rev-vdW-DF2": [3.4, 3.1, 2.4, 1.7], "optB88-vdW": [2.4, 4.0, 3.8, 3.4], "HSE06-D3(BJ)": [2.7, 4.0, 3.9, 3.4], "ωB97M-V": [-0.4, 3.2, 3.5, 3.3], "spread": [3.8, 0.9, 1.5, 1.7]}}, {"equation": "Hf(NO₃)₄ → Hf(NO₃)₃* + NO₃*", "note": "By r²SCAN+rVV10 at 150 °C its product mostly falls back, so its rate rests on the assumed further step, and would be higher if that is quicker.", "vibrations": "calculated", "over_its_transition_state_from_the_bound_molecule": {"log10_prefactor_per_second_at_250_C": 12.7, "log10_rate_constant_per_second": {"r²SCAN+rVV10": [3.9, 5.5, 6.7, 7.5], "rev-vdW-DF2": [4.0, 5.7, 6.8, 7.6], "optB88-vdW": [4.8, 6.3, 7.3, 8.1], "HSE06-D3(BJ)": [2.8, 4.7, 6.0, 6.9], "ωB97M-V": [3.0, 4.8, 6.1, 7.0], "spread": [2.0, 1.6, 1.3, 1.2]}}, "log10_rate_per_site_per_second_if_it_were_the_only_reaction": {"r²SCAN+rVV10": [-1.0, -1.0, -3.0, -4.8], "rev-vdW-DF2": [-1.8, -4.4, -6.3, -7.7], "optB88-vdW": [-0.5, -1.1, -3.5, -5.2], "HSE06-D3(BJ)": [-1.1, -1.6, -3.8, -5.5], "ωB97M-V": [-1.9, -1.7, -3.4, -5.2], "spread": [1.4, 3.4, 3.3, 2.9]}}]}, "notes_on_the_results": {"doubts": ["This is one patch of 1.5 nm² of one glass, whose sites differ from each other and from other patches'. It has a hollow about 5 Å deep. In r²SCAN+rVV10 its three water molecules gain 1.35, 1.05 and 0.44 eV in turn, so the last is too weakly bound to stay even in moist air, and the second would probably desorb in a hot, dry reactor."]}, "run_times": ["placing of the adsorbate's starts, by geometry alone: 4 s on 4 vCPUs (Intel Xeon).", "relaxations with a learned potential, and not DFT, 2 runs (134 atoms): 3 to 64 s each on one shared H100.", "anneals by molecular dynamics, and relaxations with a learned potential, and not DFT, 3 runs (129 to 134 atoms): 36 to 52 s each on one shared H100.", "search for poses with the learned potential PET-MAD-S 1.6.0 and D3 (134 atoms): 1,614 s on 16 vCPUs (Intel Xeon).", "r²SCAN+rVV10 relaxation, with the learned potential PET-MAD choosing the steps, 13 runs (117 to 134 atoms): 49 to 224 s each on 16 vCPUs (AMD EPYC, Intel Xeon).", "r²SCAN+rVV10 single point, with a search for lower electronic states, 20 runs (117 to 134 atoms): 99 to 1,497 s each on 16 vCPUs (AMD EPYC, Intel Xeon).", "r²SCAN+rVV10 relaxation of a molecule in the DFT code, with the learned potential PET-MAD choosing the steps (17 atoms): 43 s on 16 vCPUs (AMD EPYC).", "r²SCAN+rVV10 single point of a molecule in the DFT code, with a search for lower electronic states (17 atoms): 58 s on 16 vCPUs (AMD EPYC).", "search for the step's paths with the learned potential PET-MAD and D3(BJ), 2 runs (134 atoms): 5,422 to 12,243 s each on 32 vCPUs (AMD EPYC).", "first guesses at the step's saddles with the learned potential PET-MAD and D3(BJ), 2 runs (134 atoms): 414 to 446 s each on 16 vCPUs (AMD EPYC, Intel Xeon).", "searches for saddles and their ends with a learned potential, and not DFT, 6 runs (134 atoms): 27 to 667 s each on one shared H100.", "turning groups about their bonds, with no energies, 2 runs: 2 s each on 4 vCPUs (Intel Xeon).", "checks of the proposed structures with the learned potential PET-MAD and D3(BJ), 2 runs (134 atoms): 472 to 2,903 s each on 8 vCPUs (AMD EPYC).", "r²SCAN+rVV10 search for saddles and their ends in the DFT code, with the learned potential PET-MAD choosing the steps, 2 runs (134 atoms): 2,076 to 9,672 s each on 32 vCPUs (AMD EPYC, Intel Xeon).", "r²SCAN+rVV10 search for saddles and their ends in the DFT code, with the learned potential PET-MAD choosing the steps, 2 runs (134 atoms): 1,023 to 1,449 s each on 16 vCPUs (AMD EPYC).", "r²SCAN+rVV10 relaxation of a molecule in the DFT code, with the learned potential PET-MAD choosing the steps (5 atoms): 65 s on 8 vCPUs (Intel Xeon).", "r²SCAN+rVV10 single point of a molecule in the DFT code, with a search for lower electronic states (5 atoms): 48 s on 8 vCPUs (Intel Xeon).", "rev-vdW-DF2 single point of a molecule in the DFT code, with a search for lower electronic states (17 atoms): 25 s on 16 vCPUs (AMD EPYC).", "optB88-vdW single point of a molecule in the DFT code, with a search for lower electronic states (17 atoms): 22 s on 16 vCPUs (AMD EPYC).", "HSE06-D3(BJ) single point of a molecule in the DFT code, with a search for lower electronic states (17 atoms): 12 s on one H100.", "ωB97M-V single point of a molecule in the DFT code, with a search for lower electronic states (17 atoms): 20 s on one H100.", "rev-vdW-DF2 single point of a molecule in the DFT code, with a search for lower electronic states (5 atoms): 11 s on 8 vCPUs (AMD EPYC).", "optB88-vdW single point of a molecule in the DFT code, with a search for lower electronic states (5 atoms): 11 s on 8 vCPUs (AMD EPYC).", "HSE06-D3(BJ) single point of a molecule in the DFT code, with a search for lower electronic states (5 atoms): 12 s on 8 vCPUs (AMD EPYC).", "ωB97M-V single point of a molecule in the DFT code, with a search for lower electronic states (5 atoms): 44 s on 8 vCPUs (AMD EPYC).", "rev-vdW-DF2 single point, with a search for lower electronic states, 3 runs (117 to 134 atoms): 51 to 67 s each on 16 vCPUs (AMD EPYC).", "optB88-vdW single point, with a search for lower electronic states, 3 runs (117 to 134 atoms): 52 to 74 s each on 16 vCPUs (AMD EPYC).", "HSE06-D3(BJ) single point, with a search for lower electronic states (117 atoms): 23 s on one H200.", "ωB97M-V single point, with a search for lower electronic states (117 atoms): 44 s on one H200.", "rev-vdW-DF2 single points on 5 structures in the DFT code, with a search for lower electronic states, 2 runs (134 atoms): 373 to 986 s each on 16 vCPUs (AMD EPYC, Intel Xeon).", "optB88-vdW single points on 5 structures in the DFT code, with a search for lower electronic states, 2 runs (134 atoms): 338 to 959 s each on 16 vCPUs (AMD EPYC, Intel Xeon).", "HSE06-D3(BJ) single points on 5 structures in the DFT code, with a search for lower electronic states, 2 runs (134 atoms): 2,369 to 6,550 s each on 16 vCPUs (AMD EPYC, Intel Xeon).", "ωB97M-V single points on 5 structures in the DFT code, with a search for lower electronic states (134 atoms): 8,317 s on 16 vCPUs (AMD EPYC).", "HSE06-D3(BJ) single point, with a search for lower electronic states, 2 runs (134 atoms): 636 to 1,297 s each on 16 vCPUs (Intel Xeon).", "ωB97M-V single point, with a search for lower electronic states (134 atoms): 2,223 s on 16 vCPUs (AMD EPYC).", "a run of the DFT code that needed more memory, 2 runs (134 atoms): 617 to 7,297 s each on 16 vCPUs (AMD EPYC, Intel Xeon).", "ωB97M-V single points on 5 structures in the DFT code, with a search for lower electronic states (134 atoms): 17,460 s on 32 vCPUs (Intel Xeon).", "r²SCAN+rVV10 force constants by finite differences in the DFT code, 21 runs (17 to 134 atoms): 159 to 2,482 s each on 16 vCPUs (AMD EPYC, Intel Xeon).", "ωB97M-V single point, with a search for lower electronic states (134 atoms): 1,248 s on 32 vCPUs (AMD EPYC).", "r²SCAN+rVV10 force constants by finite differences in the DFT code (5 atoms): 268 s on 8 vCPUs (Intel Xeon)."]}